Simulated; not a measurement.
{"formula": "Mn6Ga5", "space_group": "C2/m", "property": "relaxed structure and formation energy", "method": {"name": "r²SCAN", "program": "dft", "known_error": "On magnetic metals in our tests, it missed measured formation enthalpies by 0.08 eV per atom and volumes by 2% on average. Its competing phases and elements may have used any of our builds. Put on one zero, their energies agreed within 0.13 meV per atom in nine of ten, but about one magnetic run in fifty ended in another state."}, "notes": ["A learned potential took the relaxation's first steps, and DFT finished it. No distortion of lower symmetry was looked for, except any that an order of spins or orbitals brings, so the crystal may be unstable against one.", "The hull is built from a list of measured and predicted phases of these elements, in the same method. Most of those were relaxed by a learned potential and then loosely by DFT, which in a few left the potential's cell as it was.", "In our tests the cohesive energies of 22 transition metals missed by 0.4 eV per atom on average, and a compound carries its elements' errors in proportion.", "The states at the Fermi level are averaged over about 0.1 eV.", "A label such as Mn1 counts that element's sites, in the structure's order.", "The formation energy is relative to antiferromagnetic δ-Mn (lower in r²SCAN than its usual form) and α-Ga.", "r²SCAN can give a metal moments that are too large, or that the real one lacks, and can choose the wrong order.", "r²SCAN's large moments on Mn made several metals' volumes over 5% too large in our tests."], "caution": "Some of these results are doubtful; see the notes after them.", "values": {"formation_energy_eV_per_atom": -0.168, "energy_above_hull_meV_per_atom": 56, "cohesive_energy_eV_per_atom": 3.22, "band_gap_eV": 0.0, "states_at_fermi_level_per_eV_per_atom": 0.53, "unenhanced_sommerfeld_coefficient_mJ_per_K2_per_mol_of_atoms": 1.26, "density_g_per_cm3": 6.92, "volume_Å3_per_atom": 14.8, "magnetic_order": "ferrimagnetic", "kind_of_order_is_decided_in_this_method": true, "net_moment_μB_per_formula_unit": 6.21, "dimensions_of_bonding": 3, "is_polar": false, "nearest_neighbours_Å": {"Ga–Ga": 2.59, "Mn–Ga": 2.59}, "neighbours": {"Mn1 and Mn2": "6 Ga at 2.59 to 2.66 Å and 6 Mn at 2.64 to 2.85 Å", "Mn3": "7 Ga (6 at 2.60 to 2.70 and 1 at 3.10 Å) and 6 Mn (2 at 2.72, 2 at 2.80 and 2 at 3.12 Å)", "Mn4": "6 Ga at 2.60 to 2.75 Å and 5 Mn (1 at 2.65, 2 at 2.70 and 2 at 2.85 Å)", "Mn5": "6 Ga at 2.59 to 2.86 Å and 6 Mn at 2.65 to 3.12 Å [distorted anticuboctahedron]", "Ga1": "7 Mn at 2.61 to 2.86 Å and 6 Ga at 2.68 to 3.30 Å", "Ga2": "9 Mn (8 at 2.59 to 2.75 and 1 at 3.10 Å) and 4 Ga (1 at 2.83, 1 at 3.15 and 2 at 3.18 Å)", "Ga3": "4 Ga (1 at 2.59, 1 at 3.15 and 2 at 3.26 Å) and 7 Mn (2 at 2.59, 3 at 2.65 and 2 at 2.66 Å)", "Ga4": "7 Mn at 2.60 to 2.70 Å and 7 Ga at 3.08 to 3.36 Å"}, "lowest_mixture_of_other_formulas": [{"formula": "MnGa", "space_group": "P4/mmm", "share_of_atoms": 0.818, "formation_energy_eV_per_atom": -0.236, "structure_is_from": "the Materials Project"}, {"formula": "Mn3Ga", "space_group": "I4/mmm", "share_of_atoms": 0.182, "formation_energy_eV_per_atom": -0.172, "structure_is_from": "the Materials Project"}], "energy_above_that_mixture_meV_per_atom": 56}, "structure": {"cell": {"a": 10.515, "b": 8.22, "c": 7.983, "beta": 109.29}, "sites": [["Mn", "4e", 0.25, 0.25, 0], ["Mn", "4g", 0, 0.2176, 0], ["Mn", "4i", 0.1031, 0, 0.8072], ["Mn", "4i", 0.3718, 0, 0.4895], ["Mn", "8j", 0.2127, 0.2732, 0.326], ["Ga", "4i", 0.1206, 0, 0.4768], ["Ga", "4i", 0.1811, 0, 0.1566], ["Ga", "4i", 0.3705, 0, 0.9229], ["Ga", "8j", 0.0453, 0.2988, 0.7044]], "relaxed_in": "r²SCAN", "before_relaxation": {"source": "a guess, made by putting other elements into another crystal's structure, and relaxing or resizing it with learned potentials", "space_group": "C2/m", "cell": {"a": 10.459, "b": 8.203, "c": 7.966, "beta": 108.55}, "sites": [["Mn", "4e", 0.25, 0.25, 0], ["Mn", "4g", 0, 0.2242, 0], ["Mn", "4i", 0.0936, 0, 0.8069], ["Mn", "4i", 0.367, 0, 0.4865], ["Mn", "8j", 0.2169, 0.2695, 0.3255], ["Ga", "4i", 0.1261, 0, 0.484], ["Ga", "4i", 0.1734, 0, 0.1563], ["Ga", "4i", 0.3698, 0, 0.9012], ["Ga", "8j", 0.0398, 0.3027, 0.6988]]}}, "notes_on_the_results": {"notes": ["Another structure of this formula, one built by analogy with a form of V₆Ga₅, in space group P6_3/mmc, lies 19 meV per atom below the crystal. That structure has a formation energy of −0.187 eV per atom and 14.8 Å³ per atom, and is listed with 22 atoms in its primitive cell. On its own mesh of k-points, that structure's gap is zero in r²SCAN.", "A non-collinear magnetic order, of which none was calculated, is likely to be lower.", "In its magnetic order, a distortion shifts atoms by up to 0.09 Å, which is averaged out in the structure that is given."]}, "run_times": {"relaxation_and_ground_state": ["The learned potential PET-OMat, first guess at the structure, which DFT may not use (22 atoms): 10 s on 4 vCPUs (AMD EPYC).", "r²SCAN single point, 84 runs (spin-polarised): from 13 s (22 atoms, 45 k-points) to 95 s (44 atoms, 144 k-points) on 16 vCPUs (AMD EPYC), summing to 52 min.", "r²SCAN relaxation, 7 runs (spin-polarised): from 62 s (22 atoms, 147 k-points, 7 steps) to 3.0 min (22 atoms, 147 k-points, 10 steps) on 16 vCPUs (AMD EPYC), summing to 12 min.", "r²SCAN single point with band energies (22 atoms, 288 k-points, bands at 216 k-points, spin-polarised): 3.3 min on 16 vCPUs (AMD EPYC).", "Together these used 18 vCPU-hours."]}}